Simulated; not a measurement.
{"formula": "Dy4PdGa12", "space_group": "Im-3m", "property": "vacancy", "of": {"defect": "Ga vacancy", "site": ["Ga", "12d", 0.25, 0, 0.5], "charge": 0}, "method": {"name": "r²SCAN supercell, relaxed in a fixed cell", "program": "our DFT code", "known_error": "In 25 pure metals the vacancy's energy was 0.3 eV from the measured one on average and up to 1.1 eV off; no alloy or metallic compound was checked, and of magnetic compounds only two oxides, whose O vacancies were 0.3 and 0.9 eV too high."}, "notes": ["It is in a supercell of 68 atoms that repeats every 12.1 Å.", "The 4f electrons of Dy are held in the core, so their moments are left out, and their number can't change beside a vacancy.", "In the compound the chemical potential of Ga is at most its element's, and wherever it is lower, the vacancy costs less by as much.", "An element's sites are numbered in the order in which the structure lists them.", "The remaining notes are on the crystal's structure and ground state.", "Dy is calculated as trivalent, with its 4f electrons held in the core, so their moment and levels are left out. Its PAW file is pslibrary's, regenerated with an added f projector that was set by agreement with VASP."], "structure": {"cell": {"a": 8.553}, "sites": [["Dy", "8c", 0.25, 0.25, 0.25], ["Pd", "2a", 0, 0, 0], ["Ga", "12d", 0.25, 0, 0.5], ["Ga", "12e", 0.2974, 0, 0]], "relaxed_in": "r²SCAN", "starting_structure": "a calculated one from the Materials Project"}, "values": {"formation_energy_with_its_atom_put_in_its_element_eV": 1.09, "the_same_with_no_atom_moved_eV": 1.18, "element_as": "α-Ga (space group Cmce)", "change_of_net_moment_without_4f_moments_muB": 0.0}, "ground_state": {"method": "r²SCAN", "program": "our DFT code", "energy_above_hull_meV_per_atom": 0, "magnetic_order_without_4f_moments": "none"}, "notes_on_the_results": {"notes": ["Of the sites that DFT relaxed, the cheapest is Ga1. The energy with no atom moved is rough, since it adds the gain by relaxing as found on the relaxation's coarser k-points.", "Relaxing moves the nearest atoms: 8 Ga by 0.05 Å inwards on average; 4 Dy by 0.01 Å inwards.", "The final run's finer k-points lowered the vacancy's energy by 0.39 eV, which is included. A learned potential (PET-OMat) gave DFT its first guesses, and found no other low minimum by pushing the atoms around this vacancy. Also relaxed: Ga2, 0.27 eV higher (its largest move is Pd's 0.14 Å). That comparison is only on the relaxation's coarser k-points."]}, "run_times": {"this_property": ["The learned potential PET-OMat, relaxations of a supercell with a vacancy (67 atoms, 2 defect positions): 36 s on 16 vCPUs (AMD EPYC).", "Our DFT code, r²SCAN relaxation in a fixed cell, 3 runs (16 k-points, 4 steps): from 37 s to 44 s (both of those: 67 atoms) on 16 vCPUs (AMD EPYC), summing to 2.0 min.", "Our DFT code, r²SCAN single point, 7 runs (67 atoms): from 23 s (16 k-points) to 2.7 min (5×5×5 k-mesh) on 16 vCPUs (AMD EPYC), summing to 7.0 min.", "Our DFT code, r²SCAN single point, 2 runs (17 atoms): 14 s (4×4×4 k-mesh) and 32 s (500 k-points) on 4 vCPUs (AMD EPYC).", "Together these used 2.6 vCPU-hours.", "Its runs, timed or not, include those on the perfect crystal, but not any shared ones behind its element's energy."]}}